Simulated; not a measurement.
{"formula": "CaGeSiO5", "space_group": "C2/c", "property": "point defect", "of": {"defect": "Sb on Ge's site"}, "method": {"name": "HSE06 supercell at one k-point, with the atoms held where r²SCAN left them after a search in PBEsol, and corrected for its size", "program": "VASP 6.6.1, with our DFT code for the band gap and the permittivities, and pydefect 0.10.1 for the correction"}, "notes": ["Charges from +1 to −1 were calculated, in a supercell of 80 atoms whose images lie 9.6 Å apart. There, at one mean-value k-point, away from Γ, VASP relaxed eleven defect structures with PBEsol, and then, with r²SCAN, the best at each charge that the defect held. A relaxation stops, often at its first step in the second functional, once it is predicted to gain under 4 meV more in the first or 8 meV in the second, and that gain is counted. One that runs out of steps may have up to 50 meV left. The size correction (after Kumagai and Oba) uses a static permittivity of 9.5 to 11.9 by axis.", "Only the nearest neighbours are listed, so longer bonds may be left out.", "The remaining notes are on the crystal's structure and ground state.", "The gap in r²SCAN is typically 20 to 30% too narrow, by our tests."], "caution": "Some of these results are doubtful; see the notes after them.", "values": {"host_band_gap_eV": 5.72, "stable_charges": [1, -1], "transition_levels": [{"charges": "+1/-1", "above_valence_band_eV": 4.55, "below_conduction_band_eV": 1.17}]}, "structure": {"cell": {"a": 6.483, "b": 8.606, "c": 6.767, "beta": 113.52}, "sites": [["Ca", "4e", 0, 0.3326, 0.25], ["Ge", "4a", 0, 0, 0], ["Si", "4e", 0, 0.6843, 0.25], ["O", "4e", 0, 0.0714, 0.25], ["O", "8f", 0.1014, 0.2063, 0.6121], ["O", "8f", 0.1887, 0.433, 0.9148]], "relaxed_in": "r²SCAN", "starting_structure": "a calculated one from the Open Quantum Materials Database"}, "ground_state": {"method": "r²SCAN", "program": "our DFT code", "energy_above_hull_meV_per_atom": 0, "magnetic_order": "none"}, "notes_on_the_results": {"notes": ["VASP then ran HSE06 on three of the defect's structures and on the perfect cell, with the atoms held. Those are the states that were stable in r²SCAN or might become so, and the hybrid hasn't tested any other charge. The valence-band top is the perfect cell's highest level, moved by r²SCAN's step from its k-point to the true top, and the gap of 5.7 eV is HSE06's by our DFT code.", "As the Fermi level rises through the gap, the defect's charge goes from +1 to −1. (+1/−1) lies 4.55 eV above the valence-band top and 1.17 eV below the conduction-band bottom. It takes more than one electron at once (negative U), and there the charge 0 lies 0.28 eV higher.", "Counting from the valence-band top, the study from r²SCAN's energies, in the same gap, has (+1/−1) at 4.52 eV.", "At a charge of +1, it has 6 O at 1.89 to 2.00 Å, where Ge had 6 O at 1.80 to 1.95 Å. At a charge of −1, it has 6 O at 2.02 to 2.44 Å, where Ge had 6 O at 1.80 to 1.95 Å.", "HSE06 often makes so wide a gap too narrow, by a few tenths of an eV or, in the widest, by over 2 eV, so levels may lie further from one edge or both than is given, and one just inside the true gap may be missed."], "on_the_method": {"known_error": "Twenty donors' levels were 0.13 eV from measured ones on average, but the eight deeper than 0.1 eV were 0.3 off and the worst 1.2."}}, "run_times": {"this_property": ["Our DFT code, r²SCAN single point (16 atoms, 63 k-points): 8 s on 4 vCPUs (AMD EPYC).", "Our DFT code, HSE06 single point with band energies (16 atoms, 30 k-points, bands at 1 k-point): 46 s on 16 vCPUs (AMD EPYC).", "Our DFT code, r²SCAN single point with band energies (16 atoms, 135 k-points, bands at 4 k-points): 15 s on 4 vCPUs (AMD EPYC).", "Our DFT code, r²SCAN DFPT Γ-point phonons, permittivity and Born charges with their ground state (16 atoms, 63 k-points, further k-points of its own for the field's response): 18 s on 16 vCPUs (AMD EPYC).", "pydefect, finite-size charge corrections, 12 runs: 2 to 3 s each on 4 vCPUs (AMD EPYC), summing to 28 s.", "Its runs, timed or not, include those on the perfect crystal, and the semilocal search for the defect's structures."]}}